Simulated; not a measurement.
{"formula": "VCr3Ga2C2", "space_group": "P3m1", "property": "magnetocrystalline anisotropy and orbital moments", "method": {"name": "r²SCAN with spin–orbit coupling, in the projected form, by second variation, summed by tetrahedra, without the spins' canting", "program": "dft", "known_error": "On 20 ferromagnetic metals in our tests, given their measured structures and orders, it had the measured easy direction for 16 and the anisotropy constant within a factor of two for 10, but another order can reverse its sign. r²SCAN has no unique form for spins that can tilt. On 60 random magnets with small cells, in the DFT code but with smearing, older PAW data and coarser k-meshes, the spin–orbit part in its multicollinear form, which we trust less, differed from the projected form's by a median of 21%, and had the other sign for 6."}, "notes": ["The anisotropy is for 0 K, and includes the dipolar energy. We haven't tested the orbital moments against measurements.", "The remaining notes are on the crystal's structure and ground state.", "r²SCAN puts the magnetic metals Cr, Fe and Co too low in energy beside many of their compounds, so one that has been made can seem unstable, most of all where that element is among its competing phases.", "r²SCAN can give a metal moments that are too large, or that the real one lacks, and can choose the wrong order."], "caution": "The crystal's structure or ground state is in some doubt; see the notes after the results.", "structure": {"cell": {"a": 2.893, "c": 12.664}, "sites": [["V", "1a", 0, 0, 0], ["Cr", "1a", 0, 0, 0.3283], ["Cr", "1b", "1/3", "2/3", 0.4994], ["Cr", "1b", "1/3", "2/3", 0.8257], ["Ga", "1a", 0, 0, 0.6619], ["Ga", "1b", "1/3", "2/3", 0.166], ["C", "1c", "2/3", "1/3", 0.4133], ["C", "1c", "2/3", "1/3", 0.9123]], "relaxed_in": "r²SCAN", "starting_structure": "a calculated one, made by putting other elements into a structure from the Materials Project or the Crystallography Open Database and relaxing it with the learned potential PET-OMat"}, "values": {"anisotropy_constant_MJ_per_m3": 0.23, "anisotropy_energy_meV_per_magnetic_atom": 0.044, "easy_axis": "[122]", "hard_axis": "a", "direction_is_clear_of_the_k_point_error": true, "orbital_moments_μB": {"spins along [122]": {"Cr1": -0.006, "Cr2": -0.009, "Cr3": -0.007}, "spins along [0.50 1 −0.04]": {"Cr1": 0.003, "Cr2": 0.002, "Cr3": -0.005}}}, "ground_state": {"method": "r²SCAN", "program": "dft", "energy_above_hull_meV_per_atom": 24, "magnetic_order": "antiferromagnetic", "kind_of_order_is_decided_in_this_method": false}, "notes_on_the_results": {"notes": ["In the calculated order, spins are opposed in 2/3 of the Cr1–Cr2 pairs at 2.74 Å and in 2/3 of the Cr1–Cr1 pairs at 2.89 Å. An element's sites are numbered as they come in the structure. The real crystal's pattern can be another.", "Spin–orbit coupling is added to the collinear state by second variation. In r²SCAN the spin moments within atomic spheres are Cr1 ±1.29, Cr2 ±1.52, Cr3 ±1.62, Ga1 ±0.04, C1 ±0.11, C2 ±0.04 μB.", "The easiest direction is [122]. Spins along [0.50 1 −0.04] cost 0.044 meV per magnetic atom more, and along a, the hardest, 0.071. The barrier between the first two is K = 0.230 MJ/m³, to within about 0.004 from the k-points and how they are summed. The order has less symmetry than the crystal, and this is for the domain whose spins are reversed by the shortest step along [110] and kept by that along a.", "In meV per magnetic atom, the energy along [0.50 1 −0.04] less that along [122] is made of +0.0191 from spin–orbit coupling in second variation with smearing, +0.0015 from removing the smearing and +0.0234 from the dipolar fields between the atoms (without a sample's shape). Half the change in each element's spin–orbit energy is V −0.0043, Cr +0.0114, Ga +0.0116, C −0.0001. That splits what two elements cause together equally between them, and would add up to the first part if second order were exact.", "Orbital moments are means over a site's atoms, projected on orthogonalised (Löwdin) atomic orbitals, in second variation, and positive where parallel to the atom's spin.", "The dipolar part is summed over the spin density of the run without spin–orbit coupling. It leaves out each atom's field on itself, taking an atom to be all the points that lie nearest to it. With touching spheres as the atoms, it would be +0.0238 meV per magnetic atom, in place of +0.0234.", "In its projected form, r²SCAN sees the spin density only along the direction that is being tested, so a tilt of the spins away from that direction has no exchange field. Symmetry lets the spins cant when they lie along some of these directions. The projected form leaves out the energy of that canting, which can exceed the whole anisotropy, and reverse its sign.", "The finest k-mesh has 2,592 points. The directions' energies are summed on it by tetrahedra, which have no smearing but converge more slowly with the k-mesh. The density, the spin and orbital moments and the elements' shares have a Gaussian smearing of 0.1 eV. The PAW data and the cutoff, of 528 eV, are the defaults of the DFT code.", "The remaining notes are on the crystal's structure and ground state.", "In its magnetic order, a distortion strains the crystal by up to 0.5% and shifts atoms by up to 0.04 Å, which is averaged out in the structure that is given."]}, "run_times": {"this_property": ["r²SCAN single point (16 atoms, 324 k-points, spin-polarised): 44 s on 8 vCPUs (Intel Xeon).", "NumPy and SciPy, dipolar sum over the spin density: 4 s on 8 vCPUs (Intel Xeon).", "r²SCAN single point with force-theorem magnetic anisotropy, continued from the converged state, 2 runs (16 atoms, 324 k-points, spin-polarised): 1.9 min and 11 min (2,592-point k-mesh for the non-self-consistent bands) on 8 vCPUs (Intel Xeon).", "Together these used 1.9 vCPU-hours."]}}